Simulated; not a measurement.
{"formula": "W18O49", "space_group": "P2/m", "property": "relaxed structure and ground state", "method": {"name": "r²SCAN", "program": "dft", "spin_orbit_shift_from": {"band gap": "r²SCAN+SOC", "formation energy": "r²SCAN+SOC"}, "in_general": "The crystal is relaxed with density functional theory in a plane-wave PAW code, using r²SCAN, a meta-GGA functional, with spin. DFT starts from a learned potential's guess (PET-MAD or PET-OMat) where that lies near the starting structure, and from the starting structure too where the guess goes far. A few collinear magnetic orders are tried wherever a moment survives, and the relaxation keeps the starting symmetry unless such an order lowers it. All this is at 0 K, for perfectly ordered crystals, without zero-point energy, spin–orbit coupling, a Hubbard U or long-range dispersion forces.", "caveats": ["This is the oxide that is also written WO₂.₇₂."]}, "values": {"volume_Å3_per_atom": 13.17, "density_g_per_cm3": 7.7, "formation_energy_eV_per_atom": -2.3, "cohesive_energy_eV_per_atom": 6.52, "band_gap_eV": 0.0, "formation_energy_with_spin_orbit_eV_per_atom": -2.287, "band_gap_with_spin_orbit_eV": 0.0, "magnetic_order": "none"}, "structure": {"cell": {"a": 14.055, "b": 3.785, "c": 17.722, "beta": 110.66}, "sites": [["W", "2m", 0.024, 0, 0.7761], ["W", "2m", 0.0706, 0, 0.5724], ["W", "2m", 0.1245, 0, 0.0862], ["W", "2m", 0.2008, 0, 0.4136], ["W", "2m", 0.2458, 0, 0.7556], ["W", "2m", 0.2844, 0, 0.9527], ["W", "2m", 0.3526, 0, 0.2786], ["W", "2m", 0.3682, 0, 0.6274], ["W", "2m", 0.4944, 0, 0.8582], ["O", "1a", 0, 0, 0], ["O", "2m", 0.0354, 0, 0.1493], ["O", "2m", 0.0841, 0, 0.463], ["O", "2m", 0.0917, 0, 0.3124], ["O", "2m", 0.0972, 0, 0.6937], ["O", "2m", 0.1753, 0, 0.8408], ["O", "2m", 0.2062, 0, 0.0155], ["O", "2m", 0.2343, 0, 0.1875], ["O", "2m", 0.2247, 0, 0.6359], ["O", "2m", 0.2907, 0, 0.3577], ["O", "2m", 0.3045, 0, 0.5176], ["O", "2m", 0.3547, 0, 0.8683], ["O", "2m", 0.3825, 0, 0.7448], ["O", "2m", 0.4183, 0, 0.194], ["O", "2m", 0.4125, 0, 0.035], ["O", "2m", 0.4955, 0, 0.3528], ["O", "2n", 0.0326, 0.5, 0.7773], ["O", "2n", 0.073, 0.5, 0.5756], ["O", "2n", 0.1276, 0.5, 0.0864], ["O", "2n", 0.1969, 0.5, 0.4166], ["O", "2n", 0.246, 0.5, 0.7567], ["O", "2n", 0.2844, 0.5, 0.9483], ["O", "2n", 0.3574, 0.5, 0.2807], ["O", "2n", 0.365, 0.5, 0.6299], ["O", "2n", 0.487, 0.5, 0.8608]], "relaxed_in": "r²SCAN", "starting_structure": "a calculated one from the Materials Project", "before_relaxation": {"space_group": "P2/m", "cell": {"a": 14.199, "b": 3.859, "c": 18.287, "beta": 109.71}, "sites": [["W", "2m", 0.0254, 0, 0.7766], ["W", "2m", 0.083, 0, 0.5834], ["W", "2m", 0.1252, 0, 0.0849], ["W", "2m", 0.1921, 0, 0.4176], ["W", "2m", 0.2537, 0, 0.7605], ["W", "2m", 0.2865, 0, 0.9506], ["W", "2m", 0.3449, 0, 0.2797], ["W", "2m", 0.3725, 0, 0.6277], ["W", "2m", 0.4998, 0, 0.8568], ["O", "1a", 0, 0, 0], ["O", "2m", 0.0289, 0, 0.146], ["O", "2m", 0.0738, 0, 0.4687], ["O", "2m", 0.0862, 0, 0.312], ["O", "2m", 0.105, 0, 0.6998], ["O", "2m", 0.1756, 0, 0.8413], ["O", "2m", 0.2067, 0, 0.0231], ["O", "2m", 0.2267, 0, 0.1898], ["O", "2m", 0.2336, 0, 0.6398], ["O", "2m", 0.2896, 0, 0.3589], ["O", "2m", 0.3081, 0, 0.5215], ["O", "2m", 0.3619, 0, 0.8711], ["O", "2m", 0.3891, 0, 0.7455], ["O", "2m", 0.4115, 0, 0.1961], ["O", "2m", 0.4145, 0, 0.0414], ["O", "2m", 0.4882, 0, 0.3512], ["O", "2n", 0.0338, 0.5, 0.7772], ["O", "2n", 0.0812, 0.5, 0.5835], ["O", "2n", 0.1251, 0.5, 0.0878], ["O", "2n", 0.1899, 0.5, 0.4208], ["O", "2n", 0.2527, 0.5, 0.7606], ["O", "2n", 0.2853, 0.5, 0.9495], ["O", "2n", 0.3498, 0.5, 0.2793], ["O", "2n", 0.3721, 0.5, 0.6322], ["O", "2n", 0.4906, 0.5, 0.8563]]}}, "measured": ["Measured at an unlisted temperature: a = 14.028 Å, b = 3.783 Å, c = 17.704 Å and β = 110.59° (Lamire et al., Revue de Chimie Minerale 24, 369, 1987; COD 1001678). The relaxed volume is 0.3% larger. In the measured cell, the relaxed fractional coordinates put every atom within 0.05 Å of its measured place."], "notes_on_the_results": {"notes": ["Relaxed W₁₈O₄₉: space group P2/m, 67 atoms in the primitive cell, 13.17 Å³ per atom, 7.70 g/cm³", "Neighbours: W1, W3, W4, W6, W7, W8 and W9 have 6 O at 1.78 to 2.12 Å [WO₆ octahedron, uneven bonds, angles 70 to 107°]. W2 has 6 O at 1.89 to 2.06 Å and 1 W at 2.63 Å [WO₆ octahedron, angles 70 to 99°]. W5 has 7 O at 1.89 to 2.08 Å [WO₇ pentagonal bipyramid]. O1, O2, O4, O7, O8, O10, O11, O15, O17, O18, O19, O20, O21, O22, O23, O24 and O25 have 2 W at 1.80 to 1.98 Å (157 to 180° apart). O3, O5, O6, O9 and O12 have 3 W at 1.99 to 2.12 Å. O13 has 3 W (1 at 2.00, 1 at 2.02 and 1 at 2.07 Å). O14 has 2 W at 1.78 and 2.02 Å (165° apart). O16 has 2 W at 1.82 and 1.97 Å (152° apart).", "DFT ends in this structure both from the starting structure and from a learned potential's guess.", "Formation energy: −2.300 eV per atom, from bcc W (space group Im-3m) and O₂ molecules.", "Cohesive energy: 6.52 eV per atom, from free atoms. The elements' own are W 7.97, O 2.84. The calculated values leave out spin–orbit coupling, which lowers the cohesive energy of this crystal by 0.11 eV per atom, to 6.41. That estimate combines the change in its formation energy with those in the elements' own cohesive energies.", "Magnetism: no moments.", "No state is clearly lower than this one, of those found from 12 collinear starts.", "Band gap (r²SCAN): none, so it is a metal. Its Fermi level lies about 0.9 eV above a gap of about 0.3 eV, with 8 electrons between them for every 67 atoms. The density of states at the Fermi level, averaged over about 0.1 eV, is 0.18 per eV per atom.", "In r²SCAN it is a metal with spin–orbit coupling and without it. The coupling hardly changes the density of states at the Fermi level.", "In r²SCAN the coupling raises the formation energy by 0.013 eV per atom, to −2.287."]}, "run_times": {"this_calculation": ["The learned potential PET-MAD, first guess at the structure, which DFT may not use (67 atoms): 29 s on 4 vCPUs (Intel Xeon).", "r²SCAN single point, 28 runs: from 13 s (67 atoms, 24 k-points, light settings) to 4.4 min (67 atoms, 24 k-points, spin-polarised, light settings) on 16 vCPUs, summing to 37 min.", "r²SCAN relaxation, 3 runs (67 atoms): from 2.2 min (54 k-points, 7 steps) to 3.4 min (21 k-points, spin-polarised, 11 steps) on 16 vCPUs, summing to 8.6 min.", "r²SCAN single point, 2 runs (67 atoms, 24 k-points, spin-polarised, light settings): 3.2 to 9.8 min each on 16 vCPUs.", "r²SCAN single point with band energies (67 atoms, 64 k-points, bands at 94 k-points): 82 s on 16 vCPUs (AMD EPYC).", "r²SCAN single point with density of states (67 atoms, 30 k-points, 240-point k-mesh for the density of states): 69 s on 16 vCPUs (AMD EPYC).", "r²SCAN+SOC single point with density of states (67 atoms, 30 k-points, 240-point k-mesh for the density of states): 4.7 min on 16 vCPUs (AMD EPYC).", "Together these used 18 vCPU-hours."]}}